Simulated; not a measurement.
{"formula": "CaZnAl", "space_group": "Pnma", "property": "relaxed structure and formation energy", "method": {"name": "r²SCAN", "program": "dft", "known_error": "On alloys and other crystals with few anions or none in our tests, it missed measured formation enthalpies by 0.05 eV per atom and volumes by 1.5% on average. Its competing phases and elements may have used any of our builds. Put on one zero, their energies agreed within 0.13 meV per atom in nine of ten, but about one magnetic run in fifty ended in another state."}, "notes": ["A learned potential took the relaxation's first steps, and DFT finished it. No distortion of lower symmetry was looked for, except any that an order of spins or orbitals brings, so the crystal may be unstable against one.", "The hull is built from a list of measured and predicted phases of these elements, in the same method. Most of those were relaxed by a learned potential and then loosely by DFT, which in a few left the potential's cell as it was.", "The states at the Fermi level are averaged over about 0.1 eV.", "The formation energy is relative to fcc Ca, hcp Zn and fcc Al."], "values": {"formation_energy_eV_per_atom": -0.34, "energy_above_hull_meV_per_atom": 1, "cohesive_energy_eV_per_atom": 2.72, "band_gap_eV": 0.0, "states_at_fermi_level_per_eV_per_atom": 0.45, "unenhanced_sommerfeld_coefficient_mJ_per_K2_per_mol_of_atoms": 1.07, "density_g_per_cm3": 3.42, "volume_Å3_per_atom": 21.41, "magnetic_order": "none", "dimensions_of_bonding": 3, "is_polar": false, "nearest_neighbours_Å": {"Zn–Al": 2.62, "Ca–Zn": 3.11}, "neighbours": {"Ca": "6 Zn at 3.11 to 3.46 Å, 6 Al at 3.14 to 3.37 Å and 4 Ca (2 at 3.75 and 2 at 3.83 Å)", "Zn": "4 Al (2 at 2.62, 1 at 2.73 and 1 at 2.76 Å) and 6 Ca at 3.11 to 3.46 Å", "Al": "4 Zn (2 at 2.62, 1 at 2.73 and 1 at 2.76 Å) and 6 Ca at 3.14 to 3.37 Å"}, "shortest_distances_of_other_pairs_Å": {"Al–Al": 3.63, "Zn–Zn": 3.97}, "lowest_mixture_of_other_formulas": [{"formula": "Ca2Zn3Al", "space_group": "P6_3/mmc", "share_of_atoms": 0.667, "formation_energy_eV_per_atom": -0.33, "structure_is_by_analogy": true}, {"formula": "CaAl2", "space_group": "Fd-3m", "share_of_atoms": 0.333, "formation_energy_eV_per_atom": -0.363, "structure_is_from": "the Materials Project"}], "energy_above_that_mixture_meV_per_atom": 1}, "structure": {"cell": {"a": 7.325, "b": 4.465, "c": 7.857}, "sites": [["Ca", "4c", 0.0037, 0.25, 0.1977], ["Zn", "4c", 0.3007, 0.25, 0.9048], ["Al", "4c", 0.1766, 0.25, 0.5773]], "relaxed_in": "r²SCAN", "before_relaxation": {"source": "a calculated one from the Alexandria database", "space_group": "Pnma", "cell": {"a": 7.364, "b": 4.518, "c": 7.858}, "sites": [["Ca", "4c", 0.0038, 0.25, 0.1989], ["Zn", "4c", 0.301, 0.25, 0.9065], ["Al", "4c", 0.181, 0.25, 0.5796]]}}, "notes_on_the_results": {"notes": ["Another structure of this formula, one built by analogy with a form of CaHgAl, in space group Imm2, lies 2 meV per atom below the crystal, which counts as a tie, and has nearly the same volume.", "No lower state came from starting with parallel or opposed spins."]}, "run_times": {"relaxation_and_ground_state": ["The learned potential PET-MAD, first guess at the structure, which DFT may not use (12 atoms): 11 s on 4 vCPUs (AMD EPYC).", "r²SCAN single point, 7 runs (12 atoms): from 13 s (128 k-points, light settings) to 30 s (128 k-points, spin-polarised, light settings) on 4 vCPUs, summing to 2.7 min.", "r²SCAN single point, 4 runs: from 7 s (12 atoms, 128 k-points, spin-polarised, light settings) to 20 s (24 atoms, 64 k-points, spin-polarised, light settings) on 16 vCPUs (AMD EPYC), summing to 54 s.", "r²SCAN relaxation, 2 runs (12 atoms, 6 steps): 13 s (160 k-points) and 16 s (350 k-points) on 16 vCPUs (AMD EPYC).", "r²SCAN single point with band energies (12 atoms, 168 k-points, bands at 170 k-points): 14 s on 16 vCPUs (AMD EPYC).", "Together these used 37 vCPU-minutes."]}}